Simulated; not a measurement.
{"formula": "Sc4RhCu3", "space_group": "Pmmm", "property": "Bader charges", "method": {"name": "r²SCAN, with Bader's analysis of the density", "program": "our DFT code", "known_error": "In our tests on over 100 crystals, our DFT code's and VASP's mean charges of an element differed by 0.01 e in the median, and by about 0.3 e at most, in perchlorates, where our DFT code's match a calculation with all the electrons."}, "notes": ["Sites are numbered by element in the order of the structure's list, and are given only where an element's atoms differ by 0.05 e or more.", "A Bader charge is not an oxidation state: in a salt it's usually smaller, and in an alloy it also counts how the atoms share the space.", "Our own script averages the atoms' charges, and gives any maximum of the density on a bond between two like atoms of a non-metal or metalloid to those atoms.", "Electrons between the atoms, as in an electride, count as an atom's unless the density has a maximum there."], "values": {"mean_charges_e": {"Sc": 1.52, "Rh": -1.87, "Cu": -1.4}, "charges_of_unlike_sites_e": {"Cu1": -1.45, "Cu2": -1.37}, "mean_basin_volumes_Å3": {"Sc": 11.2, "Rh": 25.2, "Cu": 21.6}}, "structure": {"cell": {"a": 3.218, "b": 4.575, "c": 9.163}, "sites": [["Sc", "1a", 0, 0, 0], ["Sc", "1c", 0, 0, 0.5], ["Sc", "2r", 0, 0.5, 0.2476], ["Rh", "1f", 0.5, 0.5, 0], ["Cu", "1h", 0.5, 0.5, 0.5], ["Cu", "2s", 0.5, 0, 0.2499]], "relaxed_in": "r²SCAN", "starting_structure": "a calculated one from the Alexandria database"}, "ground_state": {"method": "r²SCAN", "program": "our DFT code", "energy_above_hull_meV_per_atom": 8, "magnetic_order": "none"}, "run_times": {"this_property": ["Our DFT code, r²SCAN single point with Bader charges (8 atoms, 640 k-points): 37 s on 4 vCPUs (AMD EPYC)."]}}